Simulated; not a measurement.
{"film": "amorphous Ga–Zn oxide (Ga:Zn = 1:1)", "defect": "an oxygen vacancy", "method": "Plane-wave PAW DFT in VASP 6.6.1, with the potentials In_d, Ga_d_GW, Zn, O and H, at 450 eV, in a periodic amorphous cell of about 72 metal atoms, made self-consistent at the one k-point (¼, ¼, ¼). Each run begins with a rough one in PBEsol, which in a charged cell gives a BRMIX warning, as it starts from neutral atoms. Every run is a single point at a structure that r²SCAN relaxed in our DFT code, in a cell that a learned potential had quenched. A defect's structure is a minimum from a search about one site. It needn't be the lowest there, nor its charge the stable one. The cell has one defect for about 100 O, and a uniform background cancels any charge. Its O are matched to the perfect film's by the least movement, which also names any vacant site, and a distance from the defect is from the nearest of that site and its H. r²SCAN and LAK are meta-GGAs, and HSE06 is a screened hybrid. A shift is a core electron's binding energy, as XPS sees it, less its element's mean in the perfect cell. An initial-state shift has no hole, and is that of the depth of r²SCAN's 1s level, for the metals too. A shift with the hole comes from the cost in total energy of taking an electron from one atom's O 1s, In 3d, Ga 2p or Zn 2p shell and out of the cell, while the valence electrons relax, without spin, and the atoms and the other core electrons are held. That cost less the 1s level's depth is set against its mean over eight O, or two atoms of that metal, drawn at random from the perfect cell, and the difference is added to the initial-state shift. A defect's cell is aligned with the perfect one on the levels of the half of the atoms that lie furthest from the defect. The atoms described are any hydroxyl's O, the nearest metal to any H on metal and, where electrons are trapped, the nearby metal or pair of metals whose spheres gain most s electrons in r²SCAN. Beside an H, those must also match the metals that hold the electrons in our DFT code. If that leaves no O or no metal, the most changed one is added, which is that within 4 Å whose 1s level the defect moves most, up or down. In, Ga and Zn count as bonded to O within 2.65, 2.35 and 2.5 Å, and to H within 2.45, 2.2 and 2.25, and H to O within 1.3.", "film's_making": "The film is modelled by 8 cubic, periodic and stoichiometric cells of 162 atoms, with no surface and no hydrogen of their own. A learned potential cooled each from a melt, at 10 K/ps from 1,900 to 700 K, at no pressure. r²SCAN relaxed the cells to zero pressure, though a cube keeps a shear stress of about 1 GPa, and aged them: it put a vacancy (neutral, and +2) or a proton at each O, or a hydride beside each metal atom, relaxed, undid that and relaxed again, and kept any form that was over 0.04 eV lower with no O–O or metal–metal bond. A wider search can still find lower ones. A sputtered or ALD film isn't made so, and its structure may differ.", "known_errors": "An initial-state shift can have the wrong sign beside a defect: in our first 450 or so defects, r²SCAN's hole added 0.4 to 1.0 eV at a hydroxyl, and took 0.3 to 1.0 eV from a metal with trapped electrons, 0.2 ± 0.1 from a hydride's metal and 0.1 ± 0.2 from an O beside a vacancy. Beside a charged defect that was alone, with no free carriers, the shifts would be roughly 0.2 eV higher for each positive charge and lower for each negative one, which can be 100% of them, and that isn't added. The few drawn atoms leave the zero of the shifts with a hole unsure by about 0.04 eV, or 8% of a shift of 0.5 eV. In five defects' cells, a cutoff of 600 eV or four k-points moved r²SCAN's shifts by at most 0.01 eV, or 2% of their mean size. Between gases, such shifts were within about 5% of those of PySCF with all electrons, though each metal had only two or three gases. No larger cell was tried, and no second code has repeated a film.", "lab_check": "Against hydroxyls' measured O 1s shifts in eight crystalline hydroxides and oxyhydroxides, r²SCAN's were 14% (0.16 eV) off on average, mostly too small, which passes our bar of 25%. LAK's and HSE06's were 12% off. In amorphous InGaZnO₄, ZnGa₂O₄ and ZnAl₂O₄, seven separations of O 1s from a metal's line, less the same in that metal's own oxide, were 92% (0.23 eV) off in r²SCAN, which misses that bar, though the sources themselves scatter by 0.1 to 0.3 eV. The shifts of metal–metal bonds in GaSe and InSe had the right sign and were 33% too small, but are too few for a test. No shift at a vacancy or a hydride was checked.", "series": "XPS shifts: oxygen vacancies in amorphous Ga–Zn oxide (Ga:Zn = 1:1)", "cell": {"name": "cell 4, site 148", "atoms_with_no_defect": "Ga36 Zn36 O90", "side_Å": 12.64, "film's_density_g/cm³": 5.17}, "charge": "+2", "metals_about_the_vacant_site_in_the_perfect_film": "Ga2Zn2", "atoms_within_4_Å_of_the_defect_or_described_below,_by_their_numbers_in_this_cell,_xyz_in_Å": "the vacant site: 0.00 0.00 0.00; Ga 10: -1.72 0.31 0.78; O 154: -0.30 1.28 1.57; Zn 71: 0.54 -1.83 1.16; Zn 51: 1.64 1.00 1.23; O 115: -1.66 -1.58 0.72; O 108: 1.23 -2.44 -0.56; O 145: 2.26 -0.81 1.50; O 88: -2.72 0.68 -0.69; O 138: 2.27 2.15 -0.23; O 114: -0.14 -1.28 -2.97; O 98: 2.03 0.00 -2.58; Ga 21: 1.60 -1.78 -2.28; Zn 45: 1.37 2.75 -1.80; O 91: -2.50 0.47 2.52; O 150: -0.03 -2.04 2.95; Zn 57: -1.89 -1.61 2.83; Zn 60: 3.26 -2.02 0.31; O 81: -0.39 3.00 -2.48; Ga 4: -1.20 2.11 3.08; Zn 56: -2.60 -2.97 -0.35", "about_this_form": ["The film doesn't go back once this defect is undone, so its changes include a lasting rearrangement."], "atoms": [{"line": "O 1s of atom 88", "is": "the most changed O within 4 Å", "neighbours_(and_how_many_O_each_metal_has)": "Ga at 1.82 Å (4 O), Zn at 1.89 Å (3 O), Ga at 1.89 Å (4 O)", "from_the_defect_Å": 2.89, "in_the_perfect_film": "Ga at 1.83 Å (4 O), Zn at 1.89 Å (4 O), Ga at 1.90 Å (5 O)", "moved_from_there_Å": 0.22, "initial-state_shift_in_r²SCAN_eV": 0.39, "of_which_the_change_from_the_perfect_film_eV": 0.85, "shift_with_the_hole_eV": {"r²SCAN": 0.49, "LAK": 0.52, "HSE06": 0.53}}, {"line": "Zn 2p of atom 56", "is": "the most changed metal within 4 Å", "neighbours": "O at 1.95, 1.99, 2.00 and 2.24 Å; nearest metal Zn at 2.76 Å", "from_the_defect_Å": 3.96, "in_the_perfect_film": "O at 1.87, 1.91, 2.00 and 2.28 Å; nearest metal Zn at 2.60 Å", "moved_from_there_Å": 0.63, "initial-state_shift_in_r²SCAN_eV": 0.96, "of_which_the_change_from_the_perfect_film_eV": 0.69, "shift_with_the_hole_eV": {"r²SCAN": 0.83, "LAK": 0.83, "HSE06": 0.87}}], "other_atoms_within_4_Å": {"columns": "the atom (and its neighbours), its distance from the defect in Å, its initial-state shift in r²SCAN, and the change in that from the perfect film, in eV", "rows": ["Ga 10 (4 O, was 5 O) 1.92 0.59 0.51", "O 154 (Ga2Zn) 2.04 0.49 0.68", "Zn 71 (4 O) 2.23 0.50 0.26", "Zn 51 (4 O, was 5 O) 2.28 0.08 0.30", "O 115 (GaZn3, was Zn4) 2.40 0.48 0.73", "O 108 (GaZn3) 2.78 0.02 -0.10", "O 145 (Zn4) 2.83 -0.22 0.17", "O 138 (Zn4) 3.13 0.04 0.20", "O 114 (Ga2Zn) 3.24 -0.52 -0.64", "O 98 (GaZn2, was GaZn3) 3.28 -0.45 -0.83", "Ga 21 (5 O, was 4 O) 3.31 0.15 0.03", "Zn 45 (4 O) 3.57 -0.26 0.07", "O 91 (Ga3Zn, was Ga2Zn) 3.58 0.53 0.38", "O 150 (GaZn2) 3.58 -0.30 -0.29", "Zn 57 (4 O) 3.77 0.12 0.23", "Zn 60 (6 O) 3.85 -0.43 0.20", "O 81 (Ga2Zn) 3.91 -0.38 -0.13", "Ga 4 (5 O, was 4 O) 3.92 0.70 0.29"]}, "initial-state_shifts_in_r²SCAN_of_the_cell's_89_O": {"mean_change_from_the_perfect_film_of_the_11_within_4_Å_eV": 0.09, "greatest_eV": {"here": 0.98, "at_the_same_sites_in_the_perfect_film": 1.13}, "number_over_+0.8_eV": {"here": 1, "at_the_same_sites_in_the_perfect_film": 2}}, "rough_addition_to_the_shifts_beside_the_defect_if_it_were_alone,_with_no_background_or_free_carriers,_as_a_point_charge_in_the_film's_calculated_static_permittivity_eV": 0.49, "mean_seconds_for_one_hole_on_16_vCPUs,_with_the_last_two_starting_from_r²SCAN's_orbitals": {"the start in PBEsol": 336, "r²SCAN": 376, "LAK": 441, "HSE06": 3442}, "run_times": ["r²SCAN ground state, with core levels and field gradients, in VASP, 2 runs (161 to 162 atoms): 352 to 543 s each on 16 vCPUs (AMD EPYC).", "single points with a core hole in r²SCAN, then LAK, then HSE06, in VASP, 2 runs (161 atoms): 4,574 to 4,623 s each on 16 vCPUs (AMD EPYC).", "LAK ground state, with core levels and field gradients, in VASP (161 atoms): 683 s on 16 vCPUs (AMD EPYC).", "HSE06 ground state, with core levels and field gradients, in VASP (161 atoms): 3,550 s on 16 vCPUs (AMD EPYC)."]}